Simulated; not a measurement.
{"fragment": "H", "formula": "H", "covered_by": "H*, 24 in the cell, or 13.2 a nm²", "face": "C54-TiSi₂(111)", "about": "Part of a network of reactions for the thermal atomic layer deposition of TiSi2 on itself. The slab was cut from the crystal at rev-vdW-DF2's lattice (a = 4.805, b = 8.267, c = 8.541 Å), and is 6.9 Å thick, with its lowest 42% of atoms held and Si outermost. In rev-vdW-DF2 it had the lowest surface energy of 26 endings of 9 low-index faces that aren't polar, each in its smallest cell, at chemical potentials midway between those of the film's equilibria with its two neighbouring solids. In rev-vdW-DF2's tests of this slab with Cl, CO and an adatom, a finer k-mesh than the energies' moved an energy of adsorption by up to 0.01 eV (1.1%), a wider cell (where the site was the same) by 0.006 eV (0.5%), and more held layers by 0.04 eV (3.5%), where the percentages are of those energies' mean size. The film is taken to be this form of the crystal, though it may grow in another, or be amorphous.", "method": "Plane-wave PAW DFT in our DFT code. rev-vdW-DF2 made the structures and vibrations, from starts that learned potentials proposed, and r²SCAN+rVV10, optB88-vdW and RPBE are single points on those structures. optB88-vdW is close kin to rev-vdW-DF2, so their agreement shows little. RPBE has no dispersion, so it binds large fragments too weakly, to the slab and to each other. A star marks what is adsorbed. Energies are electronic, with no zero-point energy unless they say so. PET-MAD ran with D3 dispersion. The slab is Ti32Si64, with its lowest 40 atoms held, in a cell of 1.82 nm² by 22.5 Å, with a dipole correction. Its k-mesh is 2×2 shifted for structures and 2×2 shifted for energies, which are extrapolated from a Gaussian smearing of 0.2 eV. Each energy had a search for lower electronic states. rev-vdW-DF2's also tested for a magnet, and the other methods have spin only where it found one. In a bond or a structure the slab's atoms are marked (s) and the layer's (l), and z is from the slab's highest atom under the layer alone. Atoms count as bonded within 1.22 times the sum of their covalent radii plus 0.1 Å, and hollows of different stacking aren't told apart. Wavenumbers are with the slab held still, so by the reduced mass the stretch of a bond to one of its atoms is too low, by up to about half where that atom is much the lighter. The layer is held still too, so the stretch of a heavy atom's bond to one of its light atoms can be several times too low. The layer's copies are spectators, and whatever the equation names is added to them. Every structure has that same count, which stay whole on the slab but are arranged anew, and its energy is taken against the layer alone, as its own search arranged it, which needn't be the lowest way. What is added can squeeze the spectators into the rest of a small cell, which can cost more than on a wide face at this coverage. Only a metal atom that is added, bare or in a complex, may bond to spectators, and not if one of its ligands is their like. Any other bond to one counts as another species, and so as another step. Whether such a layer would form, or last at a process's temperature, isn't tested here.", "the_layer_alone_in_rev-vdW-DF2": {"copies_by_their_bonds": {"H to 1 Si and 1 Ti": 18, "H to 1 Si": 5, "H to 1 Si and 2 Ti": 1}, "it_rebuilds_the_face": "It moves atoms of the slab by up to about 1.4 Å."}, "known_errors": ["Against 9 binding energies of H, O and small molecules on Ru, Rh and Ir, derived from measurements, the mean absolute error was 0.33 eV (29% of the mean size) in rev-vdW-DF2, 0.49 (43%) in r²SCAN+rVV10, 0.33 (29%) in optB88-vdW and 0.29 (25%) in RPBE. In rev-vdW-DF2, all of them were too strong. RPBE's error is mostly that of NH₃ and two alkanes, which it binds too weakly or not at all. In rev-vdW-DF2, 7 differences between them of over 0.2 eV (0.61 on average) were 25% off, and 100% had the right sign. So rev-vdW-DF2 missed our pass mark (0.2 eV and 25%, with differences under 50% off and 85% right in sign). Trends between faces are barely tested. No measured case had a halogen, a precursor or a large ligand, or was on Mo or a compound.", "That check is of clean faces. Among spectators only two values were checked, water's binding among O on Ru and CO's barrier to burning among O on Rh (with 0.44 of a layer, against the measured 0.5), and the mean absolute error was 0.18 eV (20% of the mean size) in rev-vdW-DF2, 0.33 (37%) in r²SCAN+rVV10, 0.18 (21%) in optB88-vdW and 0.27 (30%) in RPBE. These are too few for a pass.", "A lower arrangement may exist. A fragment that is no step's reactant has seldom had such a start.", "Of 161 random states and tops on covered faces, a search twice as long from another seed found one lower by over 0.1 eV for 29 (18%), by 1.12 eV at most, and only a higher one for 25. It found one for 1 of the 2 that had none.", "In 14 random cases with no spin in the narrower cells, VASP's r²SCAN+rVV10 gave the saddles' heights over their two ends within 0.008 eV of this program's on average (1.0% of their mean size), and 0.04 eV at worst."], "search": "The learned potential PET-MAD relaxed 128 starts, and then 64 changes to the lowest. Some were set aside, as a spectator rose out of contact with the slab (5 starts); it bonded to a spectator (3 starts). Another learned potential relaxed the lowest again. DFT relaxed 5 of the proposed structures.", "reaction": "0.5 H2(g) → H*", "its_energy_eV": {"covered": {"rev-vdW-DF2": -0.23, "r²SCAN+rVV10": -0.21, "optB88-vdW": -0.28, "RPBE": -0.15, "range": "0.13 eV, 60% of their mean size (0.07 eV without RPBE)", "signs": "agree"}, "clean": {"rev-vdW-DF2": -0.26, "r²SCAN+rVV10": -0.31, "optB88-vdW": -0.25, "RPBE": -0.13}}, "rise_from_the_clean_face_eV": {"rev-vdW-DF2": 0.03, "r²SCAN+rVV10": 0.1, "optB88-vdW": -0.03, "RPBE": -0.02, "range": "0.13 eV, of values near zero (0.13 eV without RPBE)", "signs": "too near zero to tell"}, "in_rev-vdW-DF2": {"bonded": "H to 1 Si", "bonded_on_the_clean_face": "H to 1 Si and 1 Ti", "bonds_to_the_slab_Å": {"H1–Si(s)": [1.51]}, "bader_charge_e": -0.63, "work_function_eV": {"the_layer_alone": 4.47, "with_it": 4.54}, "wavenumbers_cm-1": "465 691 1988", "to_the_nearest_spectators_Å": ["H1–H(l) 2.33", "H1–H(l) 2.56", "H1–H(l) 2.78"], "structure_Å": "H1 0.00 0.00 1.26; Si(s) -0.10 0.60 -0.13; H(l) 0.89 1.83 0.12; H(l) -1.70 -1.41 -0.05; H(l) 2.52 0.25 0.12"}, "notes": ["Some of the clean face's values are from a cell of another width."], "notes_on_the_results": {"doubts": ["H*, with the layer, moves an atom of the slab by about 1.39 Å, so it doesn't simply lie on the face as that was cut."]}, "run_times": ["a search for a fragment's layers with the learned potential PET-MAD (139 atoms): 2,913 s on 16 vCPUs (AMD EPYC).", "anneals by molecular dynamics, and relaxations with a learned potential, and not DFT (120 atoms): 164 s on one shared H100.", "relaxations with a learned potential, and not DFT, 2 runs (120 to 121 atoms): 1 s each on one shared H100.", "rev-vdW-DF2 relaxation of a slab in our DFT code, 10 runs (120 to 121 atoms): 75 to 217 s each on 16 vCPUs (AMD EPYC, Intel Xeon).", "rev-vdW-DF2 single point on a slab in our DFT code, with a search for lower electronic states, 6 runs (120 to 121 atoms): 24 to 248 s each on 16 vCPUs (AMD EPYC, Intel Xeon).", "a search for a fragment's poses with the learned potential PET-MAD (97 atoms): 95 s on 16 vCPUs (Intel Xeon).", "a search for a fragment's poses among spectators with the learned potential PET-MAD (121 atoms): 548 s on 16 vCPUs (AMD EPYC).", "r²SCAN+rVV10 single point on a slab in our DFT code, with a search for lower electronic states, 3 runs (120 to 121 atoms): 91 to 139 s each on 16 vCPUs (AMD EPYC, Intel Xeon).", "optB88-vdW single point on a slab in our DFT code, with a search for lower electronic states, 3 runs (120 to 121 atoms): 28 to 34 s each on 16 vCPUs (AMD EPYC).", "RPBE single point on a slab in our DFT code, with a search for lower electronic states, 3 runs (120 to 121 atoms): 24 to 51 s each on 16 vCPUs (AMD EPYC, Intel Xeon).", "rev-vdW-DF2 force constants of an adsorbate by finite differences in our DFT code (121 atoms): 234 s on 16 vCPUs (Intel Xeon)."]}